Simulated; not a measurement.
{"formula": "Ag2CrO4", "space_group": "Pnma", "property": "relaxed structure and ground state", "method": {"name": "RPBE", "program": "dft", "in_general": "The crystal is relaxed with density functional theory in a plane-wave PAW code, using RPBE, a GGA functional, with spin. DFT starts from a learned potential's guess (PET-MAD or PET-OMat) where that lies near the starting structure, and from the starting structure too where the guess goes far. A few collinear magnetic orders are tried wherever a moment survives, and the relaxation keeps the starting symmetry unless such an order lowers it. All this is at 0 K, for perfectly ordered crystals, without zero-point energy, spin–orbit coupling, a Hubbard U or long-range dispersion forces."}, "structure": {"cell": {"a": 12.989, "b": 7.194, "c": 6.358}, "sites": [["Ag", "4a", 0, 0, 0], ["Ag", "4c", 0.1629, 0.25, 0.6924], ["Cr", "4c", 0.3356, 0.25, 0.1974], ["O", "4c", 0.239, 0.25, 0.3619], ["O", "4c", 0.2922, 0.25, 0.957], ["O", "8d", 0.0911, 0.5537, 0.7336]], "relaxed_in": "RPBE", "starting_structure": "a measured one from the Crystallography Open Database", "before_relaxation": {"space_group": "Pnma", "cell": {"a": 10.063, "b": 7.029, "c": 5.54}, "sites": [["Ag", "4a", 0, 0, 0], ["Ag", "4c", 0.134, 0.25, 0.4967], ["Cr", "4c", 0.3161, 0.25, 0.0161], ["O", "4c", 0.1506, 0.25, 0.0677], ["O", "4c", 0.3502, 0.25, 0.7211], ["O", "8d", 0.1155, 0.5647, 0.6417]]}}, "values": {"volume_Å3_per_atom": 21.22, "density_g_per_cm3": 3.71, "formation_energy_eV_per_atom": -1.026, "band_gap_eV": 1.96, "least_direct_gap_eV": 1.96, "magnetic_order": "none"}, "measured": ["The calculation began from the structure of COD 1509782 (Hackert and Jacobson, Journal of Solid State Chemistry, 1971, doi:10.1016/0022-4596(71)90072-7)."], "notes_on_the_results": {"notes": ["Relaxed Ag₂CrO₄: space group Pnma, 28 atoms in the primitive cell, 21.22 Å³ per atom, 3.71 g/cm³", "Neighbours: Ag1 has 2 O at 2.10 Å (180° apart). Ag2 has 4 O (1 at 2.32, 1 at 2.38 and 2 at 2.39 Å) [AgO₄, with angles of 101, 105, 110 and 132°]. Cr has 4 O (2 at 1.63 and 2 at 1.72 Å) [CrO₄ tetrahedron]. O1 has 1 Cr at 1.63 Å and 1 Ag at 2.32 Å (Cr–O–Ag 155°). O2 has 1 Cr at 1.63 Å and 1 Ag at 2.38 Å (Cr–O–Ag 155°). O3 has 1 Cr at 1.72 Å and 2 Ag at 2.10 and 2.39 Å. The shortest Ag–Cr distance is 3.39 Å and Ag–Ag 3.40 Å.", "DFT ends in this structure both from the starting structure and from a learned potential's guess.", "Formation energy: −1.026 eV per atom, from fcc Ag (space group Fm-3m), antiferromagnetic bcc Cr (space group Im-3m) and O₂ molecules.", "Magnetism: no moments. No lower state came from starting with parallel or opposed spins.", "Band gap (RPBE): 1.96 eV, direct, at a point near k = (0, 0.4, 0.13). Here k is in the reciprocal axes of the conventional cell."]}, "run_times": {"this_calculation": ["The learned potential PET-OMat, first guess at the structure, which DFT may not use (28 atoms): 11 s on 4 vCPUs (AMD EPYC).", "RPBE single point, 7 runs (28 atoms): from 10 s (12 k-points, light settings) to 54 s (48 k-points, spin-polarised, light settings) on 4 vCPUs, summing to 4.1 min.", "RPBE single point, 3 runs (spin-polarised, light settings): from 8 s (28 atoms, 48 k-points) to 29 s (56 atoms, 36 k-points) on 16 vCPUs (AMD EPYC), summing to 46 s.", "RPBE relaxation, 4 runs (28 atoms): from 16 s (12 k-points, 2 steps) to 2.4 min (24 k-points, 16 steps) on 4 vCPUs (Intel Xeon), summing to 4.8 min.", "RPBE single point with band energies (28 atoms, 18 k-points, bands at 50 k-points): 18 s on 16 vCPUs (AMD EPYC).", "RPBE single point with band energies (28 atoms, 18 k-points, bands at 12 k-points): 35 s on 4 vCPUs (Intel Xeon).", "Together these used 56 vCPU-minutes."]}}